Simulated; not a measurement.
{"formula": "BaH2SiP4O14", "space_group": "P-1", "property": "refractive index and optical absorption", "method": {"name": "r²SCAN by independent particles, moved to HSE06's gap, without excitons, local fields, phonons or spin–orbit coupling", "program": "dft", "known_error": "In our tests on 54 crystals with direct gaps over 1.2 eV, it missed the refractive index measured below the gap by 3% on average, while Abbe numbers were about a quarter too high, and absorption near the edge was often only half the measured."}, "notes": ["The onsets share the error of HSE06's gap. In our tests on 19 crystals other than halides to which it gave over 6 eV, HSE06 missed the measured gap, mostly an edge of absorption, by 0.65 eV on average, and was usually too narrow.", "The remaining notes are on the crystal's structure and ground state.", "The gap in r²SCAN is typically 20 to 30% too narrow, by our tests."], "structure": {"cell": {"a": 4.614, "b": 6.613, "c": 9.024, "alpha": 75.14, "beta": 85.55, "gamma": 75.82}, "sites": [["Ba", "1a", 0, 0, 0], ["H", "2i", 0.4582, 0.4583, 0.1693], ["Si", "1b", 0, 0, 0.5], ["P", "2i", 0.0954, 0.5614, 0.7376], ["P", "2i", 0.4138, 0.1687, 0.6651], ["O", "2i", 0.0736, 0.2285, 0.3642], ["O", "2i", 0.1137, 0.5613, 0.1658], ["O", "2i", 0.1491, 0.0743, 0.6483], ["O", "2i", 0.2884, 0.4258, 0.6267], ["O", "2i", 0.3206, 0.6118, 0.8349], ["O", "2i", 0.3542, 0.8524, 0.4616], ["O", "2i", 0.4871, 0.9093, 0.172]], "relaxed_in": "r²SCAN", "starting_structure": "a measured one from the Crystallography Open Database"}, "values": {"refractive_index_at_long_wavelengths": 1.6, "electronic_permittivity": 2.56, "refractive_index_at_589_nm": 1.61, "refractive_index_at_589_nm_by_polarisation": {"at 21° from b": 1.59, "at 41° from c": 1.61, "at 21° from a": 1.63}, "birefringence_at_long_wavelengths": 0.039, "birefringence_at_589_nm": 0.041, "abbe_number": 88, "onset_of_direct_absorption_at_1_per_μm_eV": 8.61, "onset_above_band_gap_eV": 0.74, "onset_of_direct_absorption_at_10_per_μm_eV": 9.14, "direct_absorption_at_589_nm_per_μm": 0, "efficiency_of_an_ideal_solar_cell_0.5_μm_thick_by_direct_absorption_percent": 0.0}, "ground_state": {"method": "r²SCAN", "program": "dft", "energy_above_hull_meV_per_atom": 0, "magnetic_order": "none"}, "notes_on_the_results": {"notes": ["Every transition is moved up by 1.20 eV, which makes the least direct gap 7.86 eV, as in HSE06. That is also its band gap.", "The transition across r²SCAN's least direct gap, at Γ, is forbidden or nearly so: its Kane energy 2|p|²/m is under 0.01 eV. The first transition at that point whose mean Kane energy is 1 eV or more lies 1.13 eV higher.", "Direct absorption that is under 1 per μm, but can still matter in a thick piece, begins at the least direct gap of 7.86 eV.", "Some polarisation reaches 1 per μm at 8.52 eV, and at 8.65 eV all of them do, a spread of 0.13 eV. The first polarisation lies at 32° from b and the last at 41° from b, 70° apart.", "Up to 15 eV, the mean ε₂, smoothed, has a peak of 3.4 at 12.1 eV."]}, "run_times": {"this_property": ["HSE06 single point with band energies (22 atoms, 24 k-points, bands at 5 k-points): 26 s on 16 vCPUs (AMD EPYC).", "r²SCAN single point with independent-particle optics, 2 runs (22 atoms, 72 k-points): 11 s (1 k-point for the optics, 50 empty bands) and 2.7 min (72 empty bands) on 16 vCPUs (AMD EPYC).", "Together these used 53 vCPU-minutes."]}}